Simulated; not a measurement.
{"material": "amorphous Ge₄₆Si₁₇Se₃₇", "nominal_atomic_percent": {"Ge": 46.0, "Se": 37.0, "Si": 17.0}, "how_its_cells_were_made": "A learned potential (a NEP) cooled 6 melts of about 100 atoms (starting temperature 1200 K) at 0.7 K/ps, under 0.3 GPa, and another, PET-MAD, annealed them. VASP, in r²SCAN+rVV10 without spin, then relaxed each glass's atoms and volume at 0 K. The melts were cooled under a load, which was chosen to bring six trial glasses near their measured densities. So fast a quench leaves more disorder than a real glass has, and the composition may really crystallise or unmix.", "cell": "Number 4 of 6. One cell's values scatter about the glass's.", "atoms_in_the_cell": {"Ge": 46, "Se": 37, "Si": 17}, "structure": {"method": "A learned potential's quench, last relaxed in r²SCAN+rVV10 by our DFT code.", "cubic_cell_side_angstrom": 13.572, "positions_angstrom": {"Ge": [[12.19, 12.12, 8.7], [9.45, 8.98, 11.74], [9.88, 11.44, 12.25], [10.1, 2.9, 0.96], [2.05, 7.24, 0.6], [11.96, 11.79, 0.04], [0.08, 13.11, 12.33], [12.55, 2.29, 7.99], [6.01, 12.23, 9.48], [11.35, 8.67, 10.09], [6.73, 7.82, 5.38], [10.57, 7.81, 0.08], [10.82, 5.14, 13.52], [8.45, 12.45, 8.82], [1.29, 7.64, 11.72], [0.34, 11.61, 10.42], [8.83, 1.65, 12.83], [7.93, 0.73, 3.75], [9.86, 4.84, 9.42], [12.95, 1.81, 11.73], [12.19, 0.21, 6.78], [7.74, 7.27, 11.01], [0.73, 1.88, 9.63], [8.69, 10.28, 2.4], [5.46, 4.62, 13.44], [3.71, 3.21, 7.15], [10.27, 2.49, 8.9], [10.37, 12.71, 10.27], [6.43, 2.13, 7.4], [12.48, 9.42, 0.08], [13.51, 5.75, 10.84], [9.0, 12.79, 2.0], [8.69, 0.99, 7.58], [4.61, 0.62, 10.14], [5.34, 2.23, 4.61], [10.59, 1.44, 11.08], [8.12, 12.86, 13.27], [2.56, 12.37, 7.58], [8.95, 5.13, 11.64], [1.37, 4.22, 9.73], [7.23, 3.4, 12.03], [4.08, 6.2, 2.38], [12.95, 4.21, 12.61], [2.84, 1.18, 8.45], [5.7, 11.91, 13.29], [11.75, 6.39, 9.34]], "Se": [[5.57, 6.96, 12.34], [13.17, 7.38, 5.54], [10.03, 0.42, 5.69], [9.88, 6.73, 6.13], [9.18, 2.99, 3.28], [9.85, 8.23, 2.37], [5.05, 12.05, 7.28], [5.49, 5.29, 9.01], [6.69, 2.03, 10.03], [3.17, 4.31, 11.42], [2.02, 0.23, 1.84], [6.04, 1.82, 2.05], [9.03, 10.32, 7.7], [5.67, 4.68, 4.12], [12.08, 1.66, 1.63], [4.2, 0.75, 12.54], [2.4, 6.02, 4.21], [7.5, 5.42, 1.12], [13.18, 3.56, 4.49], [1.7, 5.0, 7.41], [0.26, 8.61, 1.98], [2.85, 2.14, 4.91], [5.84, 10.56, 11.18], [0.12, 13.57, 4.95], [2.92, 7.89, 9.94], [2.63, 11.49, 9.91], [7.49, 10.32, 4.58], [11.15, 10.7, 4.72], [2.78, 10.83, 0.05], [4.62, 12.03, 3.33], [4.52, 8.34, 4.0], [6.66, 9.65, 1.1], [5.81, 8.68, 7.5], [12.28, 5.64, 2.08], [2.01, 3.52, 1.61], [1.26, 10.11, 5.45], [7.84, 3.96, 6.47]], "Si": [[0.57, 5.24, 0.87], [13.31, 9.41, 11.37], [1.76, 3.91, 3.82], [11.37, 13.05, 1.94], [7.11, 3.8, 2.59], [12.64, 12.03, 3.62], [8.53, 5.72, 7.68], [11.94, 6.15, 6.98], [13.19, 4.16, 6.68], [4.19, 6.18, 10.62], [0.86, 10.53, 3.24], [6.9, 7.07, 8.67], [2.65, 11.64, 2.2], [5.72, 10.05, 3.15], [11.3, 10.02, 8.08], [12.6, 9.5, 6.06], [2.31, 13.08, 13.21]]}}, "density": {"method": "The volume that VASP's r²SCAN+rVV10 gave after the learned potential's quench.", "known_error": "It was about 4% under the measured density in 32 chalcogenide glasses and films.", "g_per_cm3": 4.48}, "thermal_conductivity": {"method": "Calculated by the harmonic theory of Allen and Feldman, in r²SCAN+rVV10 without spin, by our plane-wave PAW DFT code. That relaxed the cell's atoms again at its volume, to 0.003 eV/Å, and found its force constants by perturbation theory, at 300 eV and Γ. They were interpolated to 4×4×4 wavevectors, with the long-ranged forces of the Born charges. A mode's diffusivity sums its couplings to the others by the heat flux, and we gave that sum's delta function a Gaussian's standard deviation of 0.51 meV, which is four spacings of the lower half of the modes. The modes have Bose–Einstein statistics, and the structure is frozen at every temperature. Anharmonicity, the long free paths of sound waves, any electrons' heat and a film's interfaces are left out.", "known_error": "It usually reads low, and it failed its check on changes. For about 35 chalcogenide glasses and films at room temperature, it gave a median of about 0.75 of the measured value, and 0.6 to 1.15 for eight in ten. Most bulk selenides read about 0.7, as did Ge₂Sb₂Te₅, the best-measured film, while one laboratory's films and two Te-rich glasses mostly read high. It followed the changes among bulk Ge–Ga–Se glasses, but among like tellurides it did worse than assuming none. Other temperatures are unchecked, and many such glasses soften or crystallise below 600 K.", "at_300_k_w_per_m_k": 0.236, "along_x_y_and_z_at_300_k_w_per_m_k": [0.252, 0.249, 0.208], "by_temperature_w_per_m_k": {"100 K": 0.203, "150 K": 0.222, "200 K": 0.23, "250 K": 0.234, "300 K": 0.236, "400 K": 0.239, "500 K": 0.24, "600 K": 0.241}}, "dielectric_response": {"method": "Perturbation theory in r²SCAN+rVV10 by our DFT code, on one shifted k-point, with the ions' part from the harmonic modes at Γ. One soft mode can dominate that part in a cell.", "known_error": "These weren't checked against measurements, and defect levels in a quenched cell's gap can inflate them. In 99 chalcogenide cells the electronic constant was a median 6% above that of a method in VASP, and the static one 9%. In this cell, the program warned that the k-points may be too few for this response.", "electronic_dielectric_constant": 13.2, "static_dielectric_constant": 18.6, "mean_born_charges_e": {"Ge": 0.84, "Se": -1.83, "Si": 1.69}}, "run_times": ["r²SCAN+rVV10 relaxation, perturbation theory with a field and Allen–Feldman sums in our DFT code (100 atoms): 825 s on 16 vCPUs (AMD EPYC)."]}